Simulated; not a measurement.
{"formula": "Cs2BaP2O7", "space_group": "P2_1/c", "property": "orbital make-up of the electronic states", "method": {"name": "r²SCAN, with Löwdin's projections of the states", "program": "our DFT code", "known_error": "In our tests on 61 crystals, our DFT code and VASP agreed within 0.05 eV on a centre and 1 point on a share nine times in ten, but another choice of orbitals often changes a share by 10 to 60% of itself, and typically moves a centre by 0.1 eV, or by 0.3 for an early metal's d and 0.7 for a metal's p."}, "notes": ["Our DFT code projects the states on free atoms' orbitals, made orthogonal by Löwdin's method, and our own script averages over energy, so counts and shares are approximate.", "A shell's centre is the mean energy of the middle 80% of its filled states, over all its element's atoms, and its marks are the means around their 10% and 90% points. Its count includes its share of the bonds, so a formally empty shell has one too.", "What a shell has below the lowest energy that is counted, as in the 2s bands of N, O and F, is left out, so its count can be short.", "Energies are from the valence-band top, and states are counted down to −12 eV, or −17 for Cs 5p and Ba 5p. A shell may have gaps between its marks, so its centre is a mean and needn't be a level. Weight in a distant band can pull a mark far out, and the centre too.", "The shares of the highest filled and the lowest empty state are means over any states that are degenerate with them. Those within 0.3 eV can differ, since a flatter band nearby can outweigh that state.", "The empty d shell of Ba is projected on for the shares, and not for the counts.", "The empty d shell of Cs isn't projected on, so the other atoms' shares take in part of that weight.", "The d shell of Ba is wide enough to take in part of the neighbours' states, so its weight in the filled states can be too high.", "These states are calculated without spin–orbit coupling, which would split Ba 5p and Cs 5p.", "The remaining notes are on the crystal's structure and ground state.", "The gap in r²SCAN is typically 20 to 30% too narrow, by our tests."], "caution": "Some of these results are doubtful; see the notes after them.", "values": {"filled_shells": {"Cs 5p": {"electrons_per_atom": 6.0, "centre_eV": -6.42, "lower_mark_eV": -6.8, "upper_mark_eV": -5.4}, "Ba 5p": {"electrons_per_atom": 5.9, "centre_eV": -10.29, "lower_mark_eV": -10.5, "upper_mark_eV": -8.1}, "P 3p": {"electrons_per_atom": 1.1, "centre_eV": -4.65, "lower_mark_eV": -8.5, "upper_mark_eV": -2.1}, "O 2p": {"electrons_per_atom": 5.1, "centre_eV": -2.26, "lower_mark_eV": -6.0, "upper_mark_eV": -0.3}}, "shares_within_0.3_eV_of_the_valence_band_top_percent": {"O 2p": 97, "Ba 5d": 1, "the rest": 2}, "shares_within_0.3_eV_of_the_conduction_band_bottom_percent": {"Ba 5d": 5, "O 2p": 2, "P 3p": 1, "the rest": 92}, "shares_of_the_highest_filled_state_percent": {"O 2p": 99, "the rest": 1}, "shares_of_the_lowest_empty_state_percent": {"Ba 5d": 4, "P 3p": 1, "O 2p": 1, "the rest": 95}}, "structure": {"cell": {"a": 10.812, "b": 6.219, "c": 15.263, "beta": 118.6}, "sites": [["Cs", "4e", 0.0142, 0.2386, 0.146], ["Cs", "4e", 0.4625, 0.2227, 0.3233], ["Ba", "4e", 0.264, 0.2403, 0.5104], ["P", "4e", 0.1753, 0.7448, 0.1405], ["P", "4e", 0.3198, 0.7211, 0.3634], ["O", "4e", 0.0153, 0.7337, 0.0808], ["O", "4e", 0.2023, 0.6941, 0.7529], ["O", "4e", 0.2373, 0.5665, 0.6112], ["O", "4e", 0.2468, 0.5313, 0.1452], ["O", "4e", 0.2689, 0.4998, 0.3751], ["O", "4e", 0.3099, 0.6098, 0.9317], ["O", "4e", 0.4614, 0.7166, 0.3648]], "relaxed_in": "r²SCAN", "starting_structure": "a measured one from the Crystallography Open Database"}, "ground_state": {"method": "r²SCAN", "program": "our DFT code", "energy_above_hull_meV_per_atom": 0, "magnetic_order": "none"}, "notes_on_the_results": {"notes": ["The highest energy at which Cs 5p holds most of the states is −6.00 eV, with no empty range between that and the next filled states. The highest energy at which Ba 5p holds most of the states is −10.20 eV, and the next band begins 0.90 eV above that.", "The rest of the states lies in shells that aren't named, such as most elements' outer s, or in no orbital, as between the atoms. At the conduction-band bottom it is so large that the named shells are a poor description. Most metals' empty p shells aren't projected on, so their neighbours' counts and shares take in part of that weight."]}, "run_times": {"this_property": ["Our DFT code, r²SCAN single point with density of states, 2 runs (48 atoms, 36 k-points, 270-point k-mesh for the density of states): 2.8 to 3.1 min each on 16 vCPUs (AMD EPYC).", "Of these, the runs added for the analysis of the shells (methods run: r²SCAN) used 45 vCPU-minutes.", "Of these, the runs added for the analysis of the band edges (methods run: r²SCAN) used 50 vCPU-minutes.", "A calculation may also rest on runs that weren't added for it."]}}